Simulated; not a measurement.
{"formula": "Pt4Cu3Ga", "space_group": "P4/mmm", "property": "plasma frequency and Fermi velocity", "method": {"name": "r²SCAN", "program": "The DFT code and BoltzTraP2 26.3.1", "known_error": "In our tests on 28 metals, its plasma frequencies missed the measured ones by 13% in the median and were mostly too high, most of all in the magnets Fe and FeSn, at 1.7 and 2.6 times the measured."}, "notes": ["BoltzTraP2 interpolated the bands from 189 irreducible k-points. The sums over the Fermi surface are at 300 K, without spin–orbit coupling. The plasma frequency is Drude's, unscreened. All electrons are taken to have one mean free path λ, which isn't calculated. Correlations that make electrons heavier are left out."], "caution": "The crystal's structure or ground state is in some doubt; see the notes after the results.", "values": {"plasma_frequency_eV": 5.38, "rms_fermi_velocity_1e5_m_per_s": 9.14, "resistivity_times_mean_free_path_1e-16_ohm_m2": 15.7, "lowest_plasma_frequency_eV": 5.37, "highest_plasma_frequency_eV": 5.38, "resistivity_times_mean_free_path_along_best_axis_1e-16_ohm_m2": 15.7, "resistivity_times_mean_free_path_along_worst_axis_1e-16_ohm_m2": 15.9}, "structure": {"cell": {"a": 4.259, "c": 5.999}, "sites": [["Pt", "4i", 0, 0.5, 0.2507], ["Cu", "1a", 0, 0, 0], ["Cu", "1b", 0, 0, 0.5], ["Cu", "1c", 0.5, 0.5, 0], ["Ga", "1d", 0.5, 0.5, 0.5]], "relaxed_in": "r²SCAN", "starting_structure": "a calculated one from the Alexandria database"}, "ground_state": {"method": "r²SCAN", "program": "dft", "energy_above_hull_meV_per_atom": 13, "magnetic_order": "none"}, "notes_on_the_results": {"notes": ["The plasma frequency is 5.38 eV in the ab plane and 5.37 along c, with a root mean square of 5.38. On their own k-mesh, these sums have 0.18 states per eV and atom at the Fermi level.", "The resistivity times λ is 15.7 × 10⁻¹⁶ Ω m² in the ab plane and 15.9 along c, with a harmonic mean of 15.7.", "The remaining notes are on the crystal's structure and ground state.", "Another structure of this formula, one built by analogy with a form of Pt₄Cu₃Al, in space group I4/mmm, lies 13 meV per atom below the crystal."]}, "run_times": {"this_property": ["r²SCAN single point with band energies, 2 runs (8 atoms, 392 k-points): 19 s (bands at 75 k-points) and 24 s (bands at 189 k-points) on 4 vCPUs (AMD EPYC).", "r²SCAN single point with band energies (8 atoms, 392 k-points, bands at 320 k-points): 8 s on 16 vCPUs (AMD EPYC).", "BoltzTraP2, band interpolation and Boltzmann transport, 2 runs (8 atoms): 12 s (8 bands, 75 irreducible k-points) and 14 s (9 bands, 189 irreducible k-points) on 4 vCPUs (Intel Xeon).", "Together these used 6.7 vCPU-minutes."]}}